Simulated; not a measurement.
{"formula": "LiCuCO3", "space_group": "P2_1/c", "property": "point defect", "of": {"defect": "O vacancy", "site": ["O", "4e", 0.4417, 0.7386, 0.6177]}, "method": {"name": "HSE06 supercell at one k-point, with the atoms held where r²SCAN left them after a search in PBEsol, and corrected for its size", "program": "VASP 6.6.1, with our DFT code for the band gap and the permittivities, and pydefect 0.10.1 for the correction", "known_error": "Seven anion vacancies' levels were 0.5 eV from measured ones on average."}, "notes": ["Only the nearest neighbours are listed, so longer bonds may be left out.", "The remaining notes are on the crystal's structure and ground state.", "r²SCAN binds monovalent Cu in oxides too weakly against divalent Cu and the metal, by about 0.1 eV for each Cu atom in our test against measurement. So it makes Cu₂O unstable against CuO and Cu, though the real one is stable.", "r²SCAN puts Cu's and Ag's filled d levels too high, so such a compound's gap is typically 0.8 to 1.5 eV too narrow, and can close."], "caution": "Some of these results are doubtful; see the notes after them.", "values": {"host_band_gap_eV": 3.56, "stable_charges": [1, 0], "further_charges_may_be_stable": true, "transition_levels": [{"charges": "+1/0", "above_valence_band_eV": 0.2, "below_conduction_band_eV": 3.37}]}, "structure": {"cell": {"a": 4.636, "b": 3.035, "c": 16.637, "beta": 95.21}, "sites": [["Li", "4e", 0.1754, 0.2492, 0.0609], ["Cu", "4e", 0.2976, 0.67, 0.7225], ["C", "4e", 0.2844, 0.17, 0.3831], ["O", "4e", 0.142, -0.0033, 0.3202], ["O", "4e", 0.1524, 0.2425, 0.445], ["O", "4e", 0.4417, 0.7386, 0.6177]], "relaxed_in": "r²SCAN", "starting_structure": "a calculated one from the Alexandria database"}, "ground_state": {"method": "r²SCAN", "program": "our DFT code", "energy_above_hull_meV_per_atom": 35, "magnetic_order": "none"}, "notes_on_the_results": {"notes": ["Charges from +2 to 0 were calculated, in a supercell of 144 atoms whose images lie 9.3 Å apart. There, at one mean-value k-point, away from Γ, VASP relaxed six defect structures with PBEsol, and then, with r²SCAN, the best at each charge that the defect held. A relaxation stops, often at its first step in the second functional, once it is predicted to gain under 4 meV more in the first or 8 meV in the second, and that gain is counted. One that runs out of steps may have up to 50 meV left. The size correction (after Kumagai and Oba) uses a static permittivity of 6.3 to 9.9 by axis. Of three sites it is on the one that is lowest at a charge of +2, by 0.08 and 0.77 eV in PBEsol. Its other charges were started only there, and on another site its levels may differ.", "VASP then ran HSE06 on two of the defect's structures and on the perfect cell, with the atoms held. Those are the states that were stable in r²SCAN or might become so, and the hybrid hasn't tested any other charge. The valence-band top is the perfect cell's highest level, moved by r²SCAN's step from its k-point to the true top, and the gap of 3.6 eV is HSE06's by our DFT code.", "As the Fermi level rises through the gap, the defect's charge goes from +1 to 0. (+1/0) lies 0.20 eV above the valence-band top and 3.37 eV below the conduction-band bottom. No negative state was found to be stable in the gap.", "Counting from the valence-band top, the study from r²SCAN's energies, in the same gap, has no level in the gap.", "At a charge of +1, with one unpaired electron and 63% of the atoms' spin on three Cu, one O atom nearby moves 1.4 Å, to lie between two empty sites, and then has 1 C at 1.27 Å. At a charge of 0, one O atom nearby moves 1.3 Å, to lie between two empty sites, and then has 1 C at 1.28 Å.", "At a charge of +1, HSE06 leaves a force of 1.6 eV/Å, net of any in the perfect cell, on an atom, so that state might gain up to some tenths of an eV by relaxing.", "No run was made at a negative charge, since the search stops where PBEsol shows no level of the defect's own for more electrons, so such a state isn't ruled out.", "In the study in r²SCAN, the last hole at a charge of +1 is bound hardly more deeply, if at all, than one that traps itself in the perfect crystal, which gains 0.42 eV with its self-interaction avoided. So it may belong or pass to the host, and that charge may not be stable. HSE06 often makes so wide a gap too narrow, by a few tenths of an eV or, in the widest, by over 2 eV, so levels may lie further from one edge or both than is given, and one just inside the true gap may be missed.", "The remaining notes are on the crystal's structure and ground state.", "Learned potentials relaxed some other structures of this formula and put them higher, and DFT didn't calculate them, so one may still be lower."]}, "run_times": {"this_property": ["Our DFT code, r²SCAN single point (24 atoms, 40 k-points): 17 s on 4 vCPUs (Intel Xeon).", "Our DFT code, HSE06 single point with band energies (24 atoms, 50 k-points, bands at 1 k-point): 60 s on 16 vCPUs (AMD EPYC).", "Our DFT code, r²SCAN single point with band energies (24 atoms, 100 k-points, bands at 4 k-points): 6 s on 16 vCPUs (AMD EPYC).", "Our DFT code, r²SCAN DFPT Γ-point phonons, permittivity and Born charges with their ground state (24 atoms, 70 k-points, further k-points of its own for the field's response): 49 s on 16 vCPUs (AMD EPYC).", "pydefect, finite-size charge corrections, 7 runs: 2 to 4 s each on 4 vCPUs, summing to 20 s.", "Its runs, timed or not, include those on the perfect crystal, and the semilocal search for the defect's structures."]}}